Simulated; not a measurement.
{"formula": "Sc2CoAu", "space_group": "P4/mmm", "property": "plasma frequency and Fermi velocity", "method": {"name": "r²SCAN", "program": "The DFT code and BoltzTraP2 26.3.1", "known_error": "In our tests on 28 metals, its plasma frequencies missed the measured ones by 13% in the median and were mostly too high, most of all in the magnets Fe and FeSn, at 1.7 and 2.6 times the measured."}, "notes": ["BoltzTraP2 interpolated the bands from 2400 irreducible k-points. The sums over the Fermi surface are at 300 K, without spin–orbit coupling. The plasma frequency is Drude's, unscreened. All electrons are taken to have one mean free path λ, which isn't calculated. Correlations that make electrons heavier are left out.", "These are the figures of the magnetic order that is given, and can change much with that order.", "The remaining notes are on the crystal's structure and ground state.", "r²SCAN can give a metal moments that are too large, or that the real one lacks, and can choose the wrong order."], "caution": "The crystal's structure or ground state is in some doubt; see the notes after the results.", "values": {"plasma_frequency_eV": 4.65, "rms_fermi_velocity_1e5_m_per_s": 5.67, "resistivity_times_mean_free_path_1e-16_ohm_m2": 14.1, "lowest_plasma_frequency_eV": 2.38, "highest_plasma_frequency_eV": 5.44, "resistivity_times_mean_free_path_along_best_axis_1e-16_ohm_m2": 10.9, "resistivity_times_mean_free_path_along_worst_axis_1e-16_ohm_m2": 34.8}, "structure": {"cell": {"a": 3.232, "c": 6.707}, "sites": [["Sc", "2g", 0, 0, 0.2288], ["Co", "1c", 0.5, 0.5, 0], ["Au", "1d", 0.5, 0.5, 0.5]], "relaxed_in": "r²SCAN", "starting_structure": "a calculated one from the Alexandria database"}, "ground_state": {"method": "r²SCAN", "program": "dft", "energy_above_hull_meV_per_atom": 0, "magnetic_order": "antiferromagnetic"}, "notes_on_the_results": {"notes": ["The plasma frequency is 5.44 eV in the ab plane and 2.38 along c, with a root mean square of 4.65. On their own k-mesh, these sums have 0.45 states per eV and atom at the Fermi level.", "The resistivity times λ is 10.9 × 10⁻¹⁶ Ω m² in the ab plane and 34.8 along c, with a harmonic mean of 14.1.", "The remaining notes are on the crystal's structure and ground state.", "Against the structure on which the magnetic orders were first compared, the lowest one's relaxation strains the crystal by up to 3.1%."]}, "run_times": {"this_property": ["r²SCAN single point with band energies, 12 runs (8 atoms, 1,536 k-points, spin-polarised): from 23 s (bands at 70 k-points) to 42 s (bands at 800 k-points) on 16 vCPUs (AMD EPYC), summing to 6.5 min.", "BoltzTraP2, band interpolation and Boltzmann transport, 5 runs (8 atoms, 12 bands): from 11 s (70 irreducible k-points) to 65 s (2,400 irreducible k-points) on 4 vCPUs (AMD EPYC), summing to 2.0 min.", "Together these used 1.9 vCPU-hours."]}}